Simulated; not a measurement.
{"formula": "TiIrZn2", "space_group": "Pmmn", "property": "optical response and colour of a metal", "method": {"name": "r²SCAN", "program": "dft", "known_error": "In our tests on 21 metals, its reflectance near 633 nm missed the measured one by 4 percentage points in the median, but by 19 to 28 in copper, TiN and AuAl₂, and in an earlier test by 38 in VN."}, "notes": ["The spectrum is that of independent particles, without local fields or spin–orbit coupling. The free electrons' damping isn't calculated, but taken as 0.1 eV. The transitions between bands are smeared by 0.1 eV, and their lifetimes, which would smooth peaks and dips, are left out.", "A reflectance is a flat surface's at normal incidence, and the colour is that of its mirror reflection in daylight. They and ε are means over polarisations. The film is free-standing and has that mean ε, and the sunlight is AM1.5G. The sphere is far smaller than the wavelength, and a value for a range is a mean over photon energy.", "The lowest plasmon is taken as the first energy at which ε₁ rises through zero with an ε₂ under 2, or under 5 if that zero is sharp. The strongest peak of energy loss can lie far higher. Over 8 eV ε₁ often grazes zero, so the plasmon can be many eV wide, and another zero could have counted. Its energy hasn't been tested against measurement."], "structure": {"origin_choice": 2, "cell": {"a": 4.393, "b": 5.498, "c": 4.715}, "sites": [["Ti", "2a", 0.25, 0.25, 0.1269], ["Ir", "2b", 0.25, 0.75, 0.1664], ["Zn", "4e", 0.25, 0.5072, 0.6528]], "relaxed_in": "r²SCAN", "starting_structure": "a calculated one from the Alexandria database"}, "values": {"unscreened_plasma_energy_of_free_electrons_eV": 3.78, "least_unscreened_plasma_energy_over_polarisations_eV": 2.96, "polarisation_of_plasmon_and_onset": "along b", "lowest_plasmon_eV": 16.13, "interband_onset_eV": null, "reflectance_percent": {"450 nm": 51, "550 nm": 53, "633 nm": 60, "650 nm": 60}, "permittivity_at_633_nm": {"ε1": -0.12, "ε2": 28}, "interband_ε2": {"0.5 eV": 11, "0.75 eV": 16, "1 eV": 25, "1.25 eV": 34, "1.5 eV": 32, "2 eV": 26, "3 eV": 18, "5 eV": 9.2}, "plasmonic_quality_−ε1/ε2_at_633_nm": 0.0, "colour_CIELAB": {"L*": 78, "a*": 4, "b*": 3, "C*": 5}, "sunlight_absorbed_by_an_opaque_piece_percent": 45, "daylight_through_a_10_nm_film_percent": 21, "width_of_hyperbolic_range_eV": 0.04, "absorption_of_a_small_sphere_in_water_um2_per_um3": {"400 to 700 nm": 12, "700 to 1350 nm": 3.4}, "mean_interband_ε2_from_800_to_2500_nm": 25}, "ground_state": {"method": "r²SCAN", "program": "dft", "energy_above_hull_meV_per_atom": 5, "magnetic_order": "none"}, "notes_on_the_results": {"notes": ["The free electrons' plasma energy is 3.78 eV (4.0 along a, 4.2 along b and 3.0 along c). The plasmon is given for light polarised along b, where the crystal conducts best. That polarisation's ε₁ first rises through zero at 0.69 eV, but with an ε₂ of 15 that is too damped to count as a plasmon. The lowest zero that is sharp, or has little loss, is the plasmon at 16.13 eV.", "Up to 8 eV, the mean ε₂ of the transitions between bands has a local peak of 34 at 1.3 eV. For light polarised along b, the ε₂ of the transitions between bands is already over 1 at 0.3 eV, the lowest energy that is looked at, so no onset is given. A clear window, in which it stays under 1 just above the plasmon, is looked for only where the plasmon lies under 5 eV.", "At 633 nm, by axis, ε is 7.6 + 28i along a, 1.8 + 28i along b and −9.7 + 27i along c. Depending on the polarisation, it reflects 55% along a, 58% along b and 66% along c, a contrast of 10 points by the unrounded values.", "The absorption of a small sphere of it in water has no strong, clear peak between 0.5 and 5 eV, but rises to 58 μm² per μm³ by 5 eV. The sphere's plasmon needs ε₁ near −3.5 and a small ε₂.", "From 2.97 eV to 4.73 eV, ε₁ is negative for one polarisation and positive for another, and that is the widest of several such stretches. But to count as hyperbolic it has to be larger in size than ε₂ in both, and no such range is 0.05 eV wide. Within that stretch it comes nearest at 4.11 eV, where ε is −0.54 + 14i along a, 2.3 + 11i along b and −3.0 + 15i along c."]}, "run_times": {"this_property": ["r²SCAN single point with independent-particle optics (8 atoms, 504 k-points, 56 empty bands): 17 min on 4 vCPUs (AMD EPYC)."]}}